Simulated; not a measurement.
{"formula": "Li2(SH)(SeH)", "space_group": "Pmc2_1", "property": "spin–orbit splittings at the band edges", "method": {"name": "r²SCAN with spin–orbit coupling", "program": "dft", "known_error": "In our tests on 11 semiconductors with no atom heavier than tellurium, r²SCAN's split-off energies were typically 5% under the measured ones (in Carrier and Wei, arXiv:cond-mat/0403409), while its gaps are usually too narrow, and its spin splittings have had only one test against measurement (Sakano et al., arXiv:1205.3005)."}, "notes": ["The bands, and so the gap, were made self-consistent with spin–orbit coupling, with no atom moved.", "The remaining notes are on the crystal's structure and ground state.", "The gap in r²SCAN is typically 20 to 30% too narrow, by our tests."], "values": {"r²SCAN_gap_without_the_coupling_eV": 3.49, "r²SCAN_gap_with_the_coupling_eV": 3.47, "valence_top_at": "Γ", "conduction_bottom_at": "Γ", "valence_spin_splitting_meV": 0, "valence_spin_splitting_coefficient_α_eV_Å": "under 0.05", "conduction_spin_splitting_meV": 0, "conduction_spin_splitting_coefficient_α_eV_Å": 0.08}, "structure": {"cell": {"a": 6.23, "b": 4.125, "c": 7.956}, "sites": [["Li", "4c", 0.2576, 0.0028, 0], ["H", "2a", 0, 0.5002, 0.3041], ["H", "2b", 0.5, 0.3564, 0.7472], ["Se", "2a", 0, 0.4967, 0.4882], ["S", "2b", 0.5, 0.0304, 0.749]], "relaxed_in": "r²SCAN", "starting_structure": "a calculated one, made by putting other elements into a structure from the Materials Project or the Crystallography Open Database and relaxing it with the learned potential PET-OMat"}, "ground_state": {"method": "r²SCAN", "program": "dft", "energy_above_hull_meV_per_atom": 2, "magnetic_order": "none"}, "notes_on_the_results": {"notes": ["Without the coupling, neither edge is a threefold level that lies clear of the other bands, so no split-off energy is given.", "Spins at the valence edge: the band's two branches lie within 1 meV of each other. Near Γ they have no splitting that is linear in k, or one with a coefficient under 0.05 eV Å. The fit gives about 0.012, which is too small to be resolved here.", "Spins at the conduction edge: the band's two branches lie within 1 meV of each other. Near Γ they part by 2αk, with a linear coefficient α of 0.08 eV Å along [1 0 0], 0.05 along [0 1 0], and next to nothing at right angles to both. The spins circle round the point at right angles to k, in Rashba's pattern. Their component along any one axis makes up at most 70% of their squared length, with each direction of k weighted by its splitting squared. Rashba's pattern makes up 96% of the spins' squared length, with the same weights."]}, "run_times": {"this_property": ["r²SCAN+SOC single point with band energies (12 atoms, 54 k-points, with a search for the band edges over many further k-points): 35 s on 16 vCPUs (Intel Xeon)."]}}